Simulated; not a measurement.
{"step": "Sc(N(CH3)2)2* → Sc(N(CH3)2)* + N(CH3)2*", "face": "Al₃Sc(111)", "about": "Part of a network of reactions for the thermal atomic layer deposition of Al3Sc on itself. The slab was cut from the crystal at rev-vdW-DF2's lattice (a = 4.094 Å), and is 7.3 Å thick, with its lowest 50% of atoms held and Al and Sc outermost. In rev-vdW-DF2 it had the lowest surface energy of 9 endings of 5 low-index faces that aren't polar, each in its smallest cell, at chemical potentials midway between those of the film's equilibria with its two neighbouring solids. In rev-vdW-DF2's tests of this slab with Cl, CO and an adatom, a finer k-mesh than the energies' moved an energy of adsorption by up to 0.03 eV (2.3%), a wider cell (where the site was the same) by 0.04 eV (2.8%), and more held layers by 0.11 eV (7.6%), where the percentages are of those energies' mean size.", "method": "Plane-wave PAW DFT in our DFT code. rev-vdW-DF2 made the structures and vibrations, from starts that learned potentials proposed, and r²SCAN+rVV10, optB88-vdW and RPBE are single points on those structures. optB88-vdW is close kin to rev-vdW-DF2, so their agreement shows little, and RPBE has no dispersion, so it binds large fragments too weakly. A star marks what is adsorbed. Each fragment is alone in its cell on a clean face, where a film that grows is crowded and rough. Energies are electronic, with no zero-point energy unless they say so. The slab is Al48Sc16, with its lowest 32 atoms held, in a cell of 1.16 nm² by 27.5 Å, with a dipole correction. Its k-mesh is 2×2 shifted for structures and 3×3 shifted for energies, which are extrapolated from a Gaussian smearing of 0.2 eV. Each energy had a search for lower electronic states. rev-vdW-DF2's also tested for a magnet, and the other methods have spin only where it found one. Wavenumbers are with the slab held still, so by the reduced mass the stretch of a bond to one of its atoms is too low, by up to about half where that atom is much the lighter. Reactants and products are each at their lowest found, and apart, from runs that aren't among those timed here. Atoms count as bonded within 1.22 times the sum of their covalent radii plus 0.1 Å, and hollows of different stacking aren't told apart.", "search": "The learned potential PET-MAD began 18 scans and 40 guesses with the bonds half made, and refined the lowest, which it also tried at 24 other places. Another learned potential climbed from 32 copies of the lowest tops. DFT tried 4 of the lowest paths, and a lower one may exist. Moves between sites and conformers are taken to be faster than the step. One calculator jumped between all these structures, which is the likely cause of any warning on its trajectory's energy.", "known_errors": ["Against 15 barriers of small molecules on Ru, Rh, Ir and NiAl, derived from measurements (three are those of functionals that match molecular beams, one of them RPBE), the mean absolute error was 0.41 eV (46% of the mean size) in rev-vdW-DF2, 0.50 (55%) in r²SCAN+rVV10, 0.35 (39%) in optB88-vdW and 0.16 (18%) in RPBE. On average rev-vdW-DF2 put the 7 from the gas 0.56 eV (77%) too low, the 5 splittings on the surface 0.29 eV (31%) too low and the 3 recombinations 0.28 eV (22%) too high. In rev-vdW-DF2, 29 differences between them of over 0.2 eV (0.87 on average) were 58% off, and 86% had the right sign. So rev-vdW-DF2 missed our pass mark (0.2 eV and 25%, with differences under 50% off and 85% right in sign). RPBE met it. Trends between faces are barely tested. No measured case had a halogen, a precursor or a large ligand, or was on Mo or a silicide.", "In all 26 whole reactions that were checked against tabulated enthalpies (of metal halides, carbonyls and RuO₄), all four methods put the way from the gaseous precursor to the film too far uphill, by a mean 1.6 to 1.9 eV a molecule (47% to 57% of the mean size). Their spread doesn't show this error, and how it's shared among the steps is unknown.", "A random 162 steps were searched again on PET-MAD alone, about three times as hard and from another seed. In rev-vdW-DF2 its top was over 0.1 eV lower (about 14% of a typical barrier) in 24, and that much higher in 11. Only 10 of the lower ones were converged saddles that lead to the products, and those were at most 0.5 eV lower.", "As a test of the program alone, VASP made r²SCAN+rVV10 single points on the same structures for 1099 steps of smaller fragments without spin. Its barriers differed from our DFT code's by a mean 0.004 eV (0.6% of their mean size), and by at most 0.03."], "outcome": "The top is a saddle that was converged on DFT's forces, with a negative curvature along its mode. DFT relaxations from its two sides gave the structures before and after it. Those could stop at 0.05 eV/Å, so either may be a shelf and no true minimum.", "top_above_the_reactants_eV": {"rev-vdW-DF2": 1.03, "r²SCAN+rVV10": 1.17, "optB88-vdW": 1.03, "RPBE": 0.95, "range": "0.22 eV, 21% of their mean size (0.14 eV without RPBE)"}, "reaction_energy_eV": {"rev-vdW-DF2": 0.63, "r²SCAN+rVV10": 0.65, "optB88-vdW": 0.67, "RPBE": 0.64, "range": "0.04 eV, 6% of their mean size (0.04 eV without RPBE)", "signs": "agree"}, "rates": {"about": "By transition-state theory, at kT/h over the highest in free energy of the top and the two sides, with no tunnelling, diffusion or count of equivalent paths. Where two fragments meet, a constant is per site, and is to be multiplied by both coverages. The adsorbate's atoms vibrate harmonically on a rigid slab, with imaginary modes and those under 50 cm⁻¹ raised to that, which understates the entropy of what is loosely bound.", "°C": [200, 300, 400], "forward": {"rev-vdW-DF2_zero_point_change_to_the_top_eV": -0.01, "rev-vdW-DF2_prefactor_over_the_top_at_300_°C_per_s": "5.4e+13", "log10_rate_constant_per_s": {"rev-vdW-DF2": [2.8, 4.8, 6.1], "r²SCAN+rVV10": [1.3, 3.5, 5.1], "optB88-vdW": [2.8, 4.8, 6.1], "RPBE": [3.7, 5.5, 6.8], "range": [2.4, 2.0, 1.7], "range_without_RPBE": [1.5, 1.3, 1.0]}}, "backward": {"rev-vdW-DF2_zero_point_change_to_the_top_eV": -0.03, "rev-vdW-DF2_prefactor_over_the_top_at_300_°C_per_s": "6.9e+13", "log10_rate_constant_per_s": {"rev-vdW-DF2": [9.8, 10.5, 11.1], "r²SCAN+rVV10": [8.5, 9.5, 10.2], "optB88-vdW": [10.2, 10.9, 11.4], "RPBE": [10.9, 11.4, 11.8], "range": [2.4, 1.9, 1.6], "range_without_RPBE": [1.7, 1.4, 1.2]}}}, "in_rev-vdW-DF2": {"apart": {"Sc(N(CH3)2)2*": "Sc to 3 Al and 2 Sc; N to 1 Sc (×2)", "Sc(N(CH3)2)*": "Sc to 3 Al and 1 Sc; N to 1 Sc", "N(CH3)2*": "N to 1 Al and 1 Sc"}, "along_the_path": {"before": {"eV_against_the_top_on_the_structures_mesh": -1.05, "parting_Sc1–N15_Å": 2.19, "bonded": "Sc to 3 Al and 2 Sc; N to 1 Sc (×2)"}, "top": {"eV_against_the_top_on_the_structures_mesh": 0.0, "parting_Sc1–N15_Å": 4.3, "bonded": "Sc to 3 Al and 1 Sc; N to 1 Sc (×2)"}, "after": {"eV_against_the_top_on_the_structures_mesh": -0.28, "parting_Sc1–N15_Å": 5.02, "bonded": "Sc to 3 Al and 1 Sc; N to 1 Sc; N to 1 Al and 1 Sc"}}, "at_the_top": {"bonds_to_the_slab_Å": {"Sc1–Al(s)": [2.71, 2.73, 2.97], "Sc1–Sc(s)": [3.24], "N6–Sc(s)": [2.32], "N15–Sc(s)": [2.1]}, "own_bonds_Å": {"Sc1–C2": 2.76, "Sc1–N6": 2.13, "C2–N6": 1.47, "N6–C7": 1.47, "C11–N15": 1.46, "N15–C16": 1.46}, "bader_charge_e": -0.11, "bader_charges_e": {"Sc1": 1.21, "C2": 0.26, "N6": -1.19, "C7": 0.3, "C11": 0.31, "N15": -1.15, "C16": 0.33}, "work_function_eV": {"clean": 4.43, "with_it": 3.35}, "d_band_centre_of_the_bonded_atoms_when_clean_eV": 1.95, "largest_move_of_a_slab_atom_Å": 0.38, "wavenumbers_cm-1": "33i 23i 65 69 79 81 127 135 162 164 172 180 217 219 231 232 240 320 369 466 485 863 909 1021 1023 1048 1051 1095 1099 1106 1107 1186 1195 1373 1376 1395 1400 1401 1403 1415 1418 1422 1438 1440 1454 2817 2829 2831 2833 2863 2877 2885 2899 2906 2948 2955 2972", "structure_Å": "Sc1 0.00 0.00 1.93; C2 -1.25 -2.14 3.15; H3 -1.94 -3.00 3.21; H4 -1.00 -1.84 4.19; H5 -0.33 -2.53 2.66; N6 -1.81 -1.02 2.37; C7 -2.86 -0.36 3.17; H8 -3.23 0.53 2.64; H9 -2.48 -0.04 4.16; H10 -3.71 -1.03 3.35; C11 4.75 -1.73 2.89; H12 5.48 -2.53 3.17; H13 4.37 -1.29 3.84; H14 5.31 -0.94 2.36; N15 3.66 -2.25 2.08; C16 2.92 -3.22 2.88; H17 2.06 -3.64 2.34; H18 3.56 -4.07 3.20; H19 2.54 -2.75 3.82; Sc(s) -2.36 -1.31 0.14; Al(s) 0.47 -1.53 -0.25; Al(s) -1.16 1.29 -0.18; Al(s) 1.92 1.18 -0.01; Sc(s) 3.32 -1.44 0.18"}}, "run_times": ["a search for a fragment's poses with the learned potential PET-MAD (83 atoms): 855 s on 16 vCPUs (AMD EPYC).", "a search for a step's saddles with the learned potential PET-MAD (83 atoms): 1,423 s on 16 vCPUs (AMD EPYC).", "rev-vdW-DF2 search for a saddle and its ends in our DFT code, with the learned potential PET-MAD choosing the steps, 2 runs (83 atoms): 541 to 883 s each on 16 vCPUs (AMD EPYC).", "rev-vdW-DF2 relaxation of a slab in our DFT code (64 atoms): 17 s on 16 vCPUs (AMD EPYC).", "rev-vdW-DF2 single point on a slab in our DFT code, with a search for lower electronic states, 3 runs (64 to 83 atoms): 16 to 192 s each on 16 vCPUs (AMD EPYC).", "r²SCAN+rVV10 single point on a slab in our DFT code, with a search for lower electronic states, 2 runs (64 to 83 atoms): 87 to 127 s each on 16 vCPUs (AMD EPYC).", "optB88-vdW single point on a slab in our DFT code, with a search for lower electronic states, 2 runs (64 to 83 atoms): 23 to 49 s each on 16 vCPUs (AMD EPYC).", "RPBE single point on a slab in our DFT code, with a search for lower electronic states, 2 runs (64 to 83 atoms): 19 to 40 s each on 16 vCPUs (AMD EPYC).", "searches for saddles and their ends with a learned potential, and not DFT (83 atoms): 35 s on one shared H100.", "rev-vdW-DF2 force constants of an adsorbate by finite differences in our DFT code, 4 runs (83 atoms): 351 to 609 s each on 16 vCPUs (AMD EPYC)."]}